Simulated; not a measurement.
{"step": "Al(N(CH3)3)* → Al* + N(CH3)3*", "face": "NiAl(100)", "about": "Part of a network of reactions for the thermal atomic layer deposition of NiAl on itself. The slab was cut from the crystal at rev-vdW-DF2's lattice (a = 2.881 Å), and is 8.6 Å thick, with its lowest 57% of atoms held and Al outermost. In rev-vdW-DF2 its surface energy is 26% above that of the lowest face that was tried, (110), at chemical potentials midway between those of the film's equilibria with its two neighbouring solids. In rev-vdW-DF2's tests of this slab with Cl, CO and an adatom, a finer k-mesh than the energies' moved an energy of adsorption by up to 0.02 eV (1.4%), a wider cell (where the site was the same) by 0.007 eV (0.4%), and more held layers by 0.03 eV (1.9%), where the percentages are of those energies' mean size.", "method": "Plane-wave PAW DFT in our DFT code. rev-vdW-DF2 made the structures and vibrations, from starts that learned potentials proposed, and r²SCAN+rVV10, optB88-vdW and RPBE are single points on those structures. optB88-vdW is close kin to rev-vdW-DF2, so their agreement shows little, and RPBE has no dispersion, so it binds large fragments too weakly. A star marks what is adsorbed. Each fragment is alone in its cell on a clean face, where a film that grows is crowded and rough. Energies are electronic, with no zero-point energy unless they say so. The slab is Al48Ni36, with its lowest 48 atoms held, in a cell of 1.00 nm² by 27.5 Å, with a dipole correction. Its k-mesh is 2×2 shifted for structures and 3×3 shifted for energies, which are extrapolated from a Gaussian smearing of 0.2 eV. Each energy had a search for lower electronic states. rev-vdW-DF2's also tested for a magnet, and the other methods have spin only where it found one. Wavenumbers are with the slab held still, so by the reduced mass the stretch of a bond to one of its atoms is too low, by up to about half where that atom is much the lighter. Reactants and products are each at their lowest found, and apart, from runs that aren't among those timed here. Atoms count as bonded within 1.22 times the sum of their covalent radii plus 0.1 Å, and hollows of different stacking aren't told apart.", "search": "The learned potential PET-MAD began 18 scans and 40 guesses with the bonds half made, and refined the lowest, which it also tried at 24 other places. Another learned potential climbed from 32 copies of the lowest tops. DFT tried 3 of the lowest paths, and a lower one may exist. Moves between sites and conformers are taken to be faster than the step. One calculator jumped between all these structures, which is the likely cause of any warning on its trajectory's energy.", "known_errors": ["Against 15 barriers of small molecules on Ru, Rh, Ir and NiAl, derived from measurements (three are those of functionals that match molecular beams, one of them RPBE), the mean absolute error was 0.41 eV (46% of the mean size) in rev-vdW-DF2, 0.50 (55%) in r²SCAN+rVV10, 0.35 (39%) in optB88-vdW and 0.16 (18%) in RPBE. On average rev-vdW-DF2 put the 7 from the gas 0.56 eV (77%) too low, the 5 splittings on the surface 0.29 eV (31%) too low and the 3 recombinations 0.28 eV (22%) too high. In rev-vdW-DF2, 29 differences between them of over 0.2 eV (0.87 on average) were 58% off, and 86% had the right sign. So rev-vdW-DF2 missed our pass mark (0.2 eV and 25%, with differences under 50% off and 85% right in sign). RPBE met it. Trends between faces are barely tested. No measured case had a halogen, a precursor or a large ligand, or was on Mo or a silicide.", "In all 26 whole reactions that were checked against tabulated enthalpies (of metal halides, carbonyls and RuO₄), all four methods put the way from the gaseous precursor to the film too far uphill, by a mean 1.6 to 1.9 eV a molecule (47% to 57% of the mean size). Their spread doesn't show this error, and how it's shared among the steps is unknown.", "A random 162 steps were searched again on PET-MAD alone, about three times as hard and from another seed. In rev-vdW-DF2 its top was over 0.1 eV lower (about 14% of a typical barrier) in 24, and that much higher in 11. Only 10 of the lower ones were converged saddles that lead to the products, and those were at most 0.5 eV lower.", "As a test of the program alone, VASP made r²SCAN+rVV10 single points on the same structures for 1099 steps of smaller fragments without spin. Its barriers differed from our DFT code's by a mean 0.004 eV (0.6% of their mean size), and by at most 0.03."], "outcome": "The top is a saddle that was converged on DFT's forces, with a negative curvature along its mode. DFT relaxations from its two sides gave the structures before and after it. Those could stop at 0.05 eV/Å, so either may be a shelf and no true minimum.", "top_above_the_reactants_eV": {"rev-vdW-DF2": 0.87, "r²SCAN+rVV10": 1.04, "optB88-vdW": 0.84, "RPBE": 0.8, "range": "0.24 eV, 27% of their mean size (0.20 eV without RPBE)"}, "reaction_energy_eV": {"rev-vdW-DF2": 0.01, "r²SCAN+rVV10": 0.06, "optB88-vdW": 0.0, "RPBE": 0.32, "range": "0.32 eV, of values near zero (0.06 eV without RPBE)", "signs": "too near zero to tell"}, "rates": {"about": "By transition-state theory, at kT/h over the highest in free energy of the top and the two sides, with no tunnelling, diffusion or count of equivalent paths. Where two fragments meet, a constant is per site, and is to be multiplied by both coverages. The adsorbate's atoms vibrate harmonically on a rigid slab, with imaginary modes and those under 50 cm⁻¹ raised to that, which understates the entropy of what is loosely bound.", "°C": [200, 300, 400], "forward": {"rev-vdW-DF2_zero_point_change_to_the_top_eV": -0.07, "rev-vdW-DF2_prefactor_over_the_top_at_300_°C_per_s": "2.5e+13", "log10_rate_constant_per_s": {"rev-vdW-DF2": [4.8, 6.4, 7.4], "r²SCAN+rVV10": [3.1, 4.9, 6.2], "optB88-vdW": [5.1, 6.6, 7.7], "RPBE": [5.6, 7.0, 8.0], "range": [2.5, 2.1, 1.8], "range_without_RPBE": [2.0, 1.7, 1.5]}}, "backward": {"rev-vdW-DF2_zero_point_change_to_the_top_eV": -0.06, "rev-vdW-DF2_prefactor_over_the_top_at_300_°C_per_s": "9.6e+13", "log10_rate_constant_per_s": {"rev-vdW-DF2": [5.4, 6.9, 8.0], "r²SCAN+rVV10": [4.2, 5.9, 7.2], "optB88-vdW": [5.6, 7.1, 8.2], "RPBE": [9.5, 10.3, 10.9], "range": [5.3, 4.4, 3.7], "range_without_RPBE": [1.4, 1.2, 1.0]}}}, "in_rev-vdW-DF2": {"apart": {"Al(N(CH3)3)*": "Al to 4 Al", "Al*": "Al to 4 Al", "N(CH3)3*": "N to 1 Al"}, "along_the_path": {"before": {"eV_against_the_top_on_the_structures_mesh": -0.88, "parting_Al1–N6_Å": 2.08, "bonded": "Al to 4 Al"}, "top": {"eV_against_the_top_on_the_structures_mesh": 0.0, "parting_Al1–N6_Å": 3.44, "bonded": "Al to 4 Al"}, "after": {"eV_against_the_top_on_the_structures_mesh": -0.88, "parting_Al1–N6_Å": 4.71, "bonded": "Al to 4 Al; N to 1 Al"}}, "at_the_top": {"bonds_to_the_slab_Å": {"Al1–Al(s)": [2.61, 2.61, 2.62, 2.62]}, "own_bonds_Å": {"C2–N6": 1.45, "N6–C7": 1.45, "N6–C11": 1.45}, "bader_charge_e": -0.07, "bader_charges_e": {"Al1": -0.02, "C2": 0.33, "N6": -0.97, "C7": 0.34, "C11": 0.34}, "work_function_eV": {"clean": 4.22, "with_it": 3.89}, "largest_move_of_a_slab_atom_Å": 0.13, "wavenumbers_cm-1": "49i 19 35 53 70 77 202 215 240 250 262 268 357 414 415 816 1028 1029 1033 1076 1080 1160 1258 1259 1385 1390 1416 1422 1425 1429 1439 1451 1454 2811 2817 2829 2940 2957 2958 2984 3000 3001", "structure_Å": "Al1 0.00 0.00 1.71; C2 -0.94 4.14 3.59; H3 -1.03 4.65 4.57; H4 -0.19 4.67 2.99; H5 -1.91 4.22 3.07; N6 -0.57 2.74 3.72; C7 0.74 2.60 4.32; H8 1.49 3.11 3.70; H9 1.02 1.54 4.38; H10 0.79 3.02 5.35; C11 -1.59 1.99 4.45; H12 -1.31 0.93 4.50; H13 -1.73 2.37 5.49; H14 -2.55 2.07 3.92; Al(s) 1.98 0.41 0.06; Al(s) -1.98 -0.38 0.06; Al(s) 0.40 -1.99 0.05; Al(s) -0.40 1.98 0.05"}}, "run_times": ["a search for a fragment's poses with the learned potential PET-MAD (98 atoms): 479 s on 16 vCPUs (AMD EPYC).", "a search for a step's saddles with the learned potential PET-MAD (98 atoms): 1,020 s on 16 vCPUs (AMD EPYC).", "rev-vdW-DF2 search for a saddle and its ends in our DFT code, with the learned potential PET-MAD choosing the steps, 2 runs (98 atoms): 648 to 1,188 s each on 16 vCPUs (AMD EPYC, Intel Xeon).", "rev-vdW-DF2 relaxation of a slab in our DFT code (84 atoms): 53 s on 16 vCPUs (Intel Xeon).", "rev-vdW-DF2 single point on a slab in our DFT code, with a search for lower electronic states, 3 runs (84 to 98 atoms): 37 to 1,258 s each on 16 vCPUs (AMD EPYC, Intel Xeon).", "r²SCAN+rVV10 single point on a slab in our DFT code, with a search for lower electronic states, 2 runs (84 to 98 atoms): 130 to 275 s each on 16 vCPUs (AMD EPYC, Intel Xeon).", "optB88-vdW single point on a slab in our DFT code, with a search for lower electronic states, 2 runs (84 to 98 atoms): 73 to 87 s each on 16 vCPUs (Intel Xeon).", "RPBE single point on a slab in our DFT code, with a search for lower electronic states, 2 runs (84 to 98 atoms): 44 to 102 s each on 16 vCPUs (Intel Xeon).", "searches for saddles and their ends with a learned potential, and not DFT (98 atoms): 19 s on one shared H100.", "rev-vdW-DF2 force constants of an adsorbate by finite differences in our DFT code, 3 runs (98 atoms): 655 to 1,421 s each on 16 vCPUs (Intel Xeon)."]}